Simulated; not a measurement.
{"formula": "TlPbI3", "space_group": "Cmcm", "property": "relaxed structure and ground state", "method": {"name": "vdW-DF3-opt2", "program": "VASP 6.6.1", "in_general": "The crystal is relaxed with density functional theory in VASP, a plane-wave PAW code, using vdW-DF3-opt2, a nonlocal van der Waals functional, with spin. DFT starts from a learned potential's guess (PET-MAD or PET-OMat) where that lies near the starting structure, and from the starting structure too where the guess goes far. A few collinear magnetic orders are tried wherever a moment survives, and the relaxation keeps the starting symmetry unless such an order lowers it. All this is at 0 K, for perfectly ordered crystals, without zero-point energy, spin–orbit coupling or a Hubbard U. VASP gives the energies, forces and stresses, and our own optimiser moves the atoms and the cell, with the stress corrected for the finite cutoff.", "caveats": ["Spin–orbit coupling, which is left out, may narrow this gap. In our tests on 186 insulators with lead, pooled over methods from PBE and r²SCAN to hybrids and G₀W₀, it took 0.3 eV off the gap in the median, and up to 1.4."]}, "structure": {"cell": {"a": 4.615, "b": 14.885, "c": 11.831}, "sites": [["Tl", "4c", 0, 0.247, 0.25], ["Pb", "4a", 0, 0, 0], ["I", "4c", 0, 0.9194, 0.25], ["I", "8f", 0, 0.3545, 0.5571]], "relaxed_in": "vdW-DF3-opt2", "starting_structure": "a measured one from the Crystallography Open Database", "before_relaxation": {"space_group": "Cmcm", "cell": {"a": 4.625, "b": 14.885, "c": 11.857}, "sites": [["Tl", "4c", 0, 0.2489, 0.25], ["Pb", "4a", 0, 0, 0], ["I", "4c", 0, 0.9224, 0.25], ["I", "8f", 0, 0.3564, 0.5565]]}}, "values": {"volume_Å3_per_atom": 40.63, "density_g_per_cm3": 6.48, "formation_energy_eV_per_atom": -0.632, "band_gap_eV": 1.99, "least_direct_gap_eV": 1.99, "magnetic_order": "none"}, "measured": ["Measured at an unlisted temperature: a = 4.625 Å, b = 14.885 Å and c = 11.857 Å (Zeitschrift für Naturforschung B 32, 975, 1977; COD 7221381). The relaxed volume is 0.4% smaller. In the measured cell, the relaxed fractional coordinates put every atom within 0.05 Å of its measured place."], "notes_on_the_results": {"notes": ["Relaxed TlPbI₃: space group Cmcm, 10 atoms in the primitive cell, 40.63 Å³ per atom, 6.48 g/cm³", "Neighbours: Tl has 8 I (2 at 3.45, 4 at 3.58 and 2 at 3.97 Å). Pb has 6 I (2 at 3.19 and 4 at 3.24 Å) [PbI₆ octahedron, angles 87 to 93°]. I1 has 2 Pb at 3.19 Å and 2 Tl at 3.45 Å. I2 has 2 Pb at 3.24 Å (91° apart) and 3 Tl (2 at 3.58 and 1 at 3.97 Å).", "Formation energy: −0.632 eV per atom, from hcp Tl (space group P6_3/mmc), fcc Pb (space group Fm-3m) and solid I₂ (space group Cmce).", "Magnetism: no moments survive from a start with parallel spins.", "Band gap (vdW-DF3-opt2): 1.99 eV, direct, at the zone-boundary point k = (0, 1, 0). Spin–orbit coupling, which is left out, may narrow this gap. In our tests on 186 insulators with lead, pooled over methods from PBE and r²SCAN to hybrids and G₀W₀, it took 0.3 eV off the gap in the median, and up to 1.4. Here k is in the reciprocal axes of the conventional cell."]}, "run_times": {"this_calculation": ["VASP, vdW-DF3-opt2 single point (10 atoms, 12 k-points, spin-polarised, light settings): 85 s on 16 vCPUs (AMD EPYC).", "The learned potential PET-OMat, finite-difference Hessian to precondition DFT's relaxation, 2 runs (10 atoms): 8 s each on 4 vCPUs (Intel Xeon).", "VASP, vdW-DF3-opt2 relaxation, 2 runs (10 atoms): 3.8 min (12 k-points, 5 steps) and 4.7 min (81 k-points, 3 steps) on 16 vCPUs (Intel Xeon).", "VASP, vdW-DF3-opt2 single point with band energies (10 atoms, 24 k-points, bands at 55 k-points): 2.0 min on 16 vCPUs (AMD EPYC).", "Together these used 3.2 vCPU-hours."]}}